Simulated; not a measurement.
{"formula": "Ni2InSbO6", "space_group": "R3", "property": "surface energy and band edges", "of": {"face": "(0 1 -1 5)", "terminations": ["O, with NiInO at 0.68 Å beneath it as cut", "O, with NiSbO at 0.73 Å beneath it as cut"]}, "method": {"name": "r²SCAN+U (U = 2.4 eV on Ni) on a slab", "program": "dft"}, "notes": ["The cut isn't flat, but goes round some atoms.", "The cut breaks 10.8 Ni–O (2.03 to 2.14 Å), 8.6 In–O (2.10 to 2.26 Å) and 2.2 Sb–O (1.98 Å) bonds per nm², for the two new faces together.", "The slab's two sides differ, so its energy and stress are their means, and any pair of numbers is in the order of the terminations.", "With a U, the d or f electrons at a face may have several states, and no other was sought.", "The slab is bare and stoichiometric. A learned potential (PET-OMat) chose its cut.", "The values leave out spin–orbit coupling.", "The remaining notes are on the crystal's structure and ground state.", "In our tests on oxides of divalent Mn or Ni, the gap in r²SCAN with a U was mostly too narrow, by up to 1.8 eV.", "r²SCAN+U can choose the wrong magnetic order, or give one to a crystal that really has none."], "caution": "Some of these results are doubtful; see the notes after them.", "values": {"mean_surface_energy_J_per_m2": null, "ionisation_energy_eV": null, "electron_affinity_eV": null}, "structure": {"cell": {"a": 5.228, "c": 14.066}, "sites": [["Ni", "3a", 0, 0, 0], ["Ni", "3a", 0, 0, 0.4946], ["In", "3a", 0, 0, 0.2064], ["Sb", "3a", 0, 0, 0.6972], ["O", "9b", 0.0137, 0.7162, 0.6015], ["O", "9b", 0.0254, 0.3469, 0.7625]], "relaxed_in": "r²SCAN+U (U = 2.4 eV on Ni)", "starting_structure": "a calculated one from the Materials Project", "slab": {"atoms": 80, "thickness_A": 19.1, "surface_cell": {"a": 5.23, "b": 9.26, "gamma": 73.6}}}, "ground_state": {"method": "r²SCAN+U", "program": "dft", "energy_above_hull_meV_per_atom": 3, "magnetic_order": "ferrimagnetic"}, "notes_on_the_results": {"notes": ["As cut, the slab has an electric field inside, from a polar cut or from charge that passes between its sides, and it wasn't relaxed. Another termination of this face needn't have one. Such a field tilts a slab's levels, and makes its energy depend on its thickness. So its figures are unreliable, and none is given as a value.", "The remaining notes are on the crystal's structure and ground state.", "Its opposed Ni moments are equal, as in an antiferromagnet, and it counts as ferrimagnetic only because no symmetry relates their sites."], "on_the_method": {"known_error": "None applies, since it gives no value."}}, "run_times": {"this_property": ["The learned potential PET-OMat, first guess at the structure, which DFT may not use (10 atoms): 8 s on 4 vCPUs (Intel Xeon).", "The learned potential PET-OMat, screening and relaxations of candidate slabs, 6 runs (at most 96 atoms): from 41 s (1 face) to 3.6 min (14 faces) on 16 vCPUs (AMD EPYC), summing to 11 min.", "r²SCAN+U single point, 26 runs (spin-polarised): from 18 s (10 atoms, 312 k-points) to 27 min (90 atoms, 55 k-points, cell with vacuum) on 16 vCPUs (AMD EPYC), summing to 2.2 h.", "r²SCAN+U single point, 6 runs (10 atoms, spin-polarised): from 27 s (112 k-points) to 33 s (132 k-points) on 4 vCPUs (AMD EPYC), summing to 3.0 min.", "r²SCAN+U relaxation in a fixed cell, 2 runs (spin-polarised, cell with vacuum): 63 s (40 atoms, 9 k-points, 6 steps) and 2.1 min (60 atoms, 12 k-points, 5 steps) on 16 vCPUs (AMD EPYC).", "r²SCAN+U single point with band energies (60 atoms, 24 k-points, bands at 29 k-points, spin-polarised, cell with vacuum): 4.5 min on 16 vCPUs (AMD EPYC).", "r²SCAN+U single point with band energies (10 atoms, 4×4×4 k-mesh, bands at 1 k-point, spin-polarised): 10 s on 4 vCPUs (AMD EPYC).", "HSE06 single point with band energies (10 atoms, 4×4×4 k-mesh, bands at 2 k-points, spin-polarised): 43 s on 16 vCPUs (Intel Xeon).", "HSE06 single point (40 atoms, 9 k-points, spin-polarised, cell with vacuum): 2.8 min on 16 vCPUs (AMD EPYC).", "Together these used 41 vCPU-hours.", "These runs were for 7 cuts of its faces together."]}}